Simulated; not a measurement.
{"formula": "SmTl3", "space_group": "Pm-3m", "property": "surface energy and work function", "of": {"face": "(1 0 0)", "terminations": ["2 Tl, with SmTl at 2.38 Å beneath it as cut", "SmTl, with 2 Tl at 2.38 Å beneath it as cut"]}, "method": {"name": "r²SCAN on a slab", "program": "our DFT code", "known_error": "In our r²SCAN tests, work functions were 0.2 eV too low on average and up to 0.7 (37 faces of 16 crystals), and five elements' mean surface energies within 21% of measurement; compounds' are untested."}, "notes": ["The surface stress is rough: in our test on one face of a metal, it went from 0.8 to 1.9 N/m with the mesh and the thickness.", "The cut breaks 17.6 Sm–Tl (3.37 Å) and 17.6 Tl–Tl (3.37 Å) bonds per nm², for the two new faces together.", "The slab's two sides differ, so its energy and stress are their means, and any pair of numbers is in the order of the terminations.", "The slab is bare and stoichiometric. A learned potential (PET-OMat) chose its cut and starting positions, from which r²SCAN relaxed it, with its middle held. A reconstruction may have been missed, and no other thickness was tried.", "The values leave out spin–orbit coupling.", "The remaining notes are on the crystal's structure and ground state.", "Sm is calculated as trivalent, with its 4f electrons held in the core, so their moment and levels are left out. Its PAW file is pslibrary's, regenerated with an added f projector that was set by agreement with VASP.", "The ground state's values with spin–orbit coupling are our DFT code's without it, plus the changes that VASP finds in r²SCAN, since our DFT code can't add it with our PAW files that hold 4f electrons in the core."], "structure": {"cell": {"a": 4.762}, "sites": [["Sm", "1a", 0, 0, 0], ["Tl", "3c", 0, 0.5, 0.5]], "relaxed_in": "r²SCAN", "starting_structure": "a measured one from the Crystallography Open Database", "slab": {"atoms": 12, "thickness_A": 14.3, "surface_cell": {"a": 4.76, "b": 4.76, "gamma": 90.0}}}, "values": {"mean_surface_energy_J_per_m2": 0.73, "work_function_eV": [4.06, 3.3], "mean_tensile_surface_stress_averaged_over_directions_N_per_m": 1.5, "outer_atoms_move_out_from_slab_middle_A": [{"Tl": 0.14}, {"Sm": -0.17, "Tl": 0.12}]}, "ground_state": {"method": "r²SCAN", "program": "our DFT code", "energy_above_hull_meV_per_atom": 0, "magnetic_order_without_4f_moments": "none"}, "notes_on_the_results": {"notes": ["The remaining notes are on the crystal's structure and ground state.", "An estimate puts this formula's other structure higher. It rests on a stored DFT result in VASP's r²SCAN+rVV10, shifted by a fit to the scale of our DFT code's r²SCAN. Only the shift depends on a structure that a learned potential relaxed.", "Spin–orbit coupling takes the ground state's density of states at the Fermi level from 0.47 to 0.57 per eV per atom."]}, "run_times": {"this_property": ["The learned potential PET-OMat, first guess at the structure, which DFT may not use (4 atoms): 7 s on 4 vCPUs (Intel Xeon).", "The learned potential PET-OMat, screening and relaxations of candidate slabs, 3 runs (at most 112 atoms): from 23 s (1 face) to 61 s (9 faces) on 16 vCPUs, summing to 1.9 min.", "Our DFT code, r²SCAN relaxation in a fixed cell, 4 runs (cell with vacuum): from 15 s (12 atoms, 64 k-points, 5 steps) to 58 s (40 atoms, 24 k-points, 6 steps) on 16 vCPUs (AMD EPYC), summing to 2.4 min.", "Our DFT code, r²SCAN single point, 3 runs (cell with vacuum): from 14 s (24 atoms, 81 k-points) to 41 s (40 atoms, 54 k-points) on 16 vCPUs (AMD EPYC), summing to 85 s.", "Our DFT code, r²SCAN single point, 5 runs: from 14 s (4 atoms, 2,016 k-points) to 51 s (8 atoms, 1,080 k-points) on 4 vCPUs (AMD EPYC), summing to 2.7 min.", "Together these used 1.7 vCPU-hours.", "These runs were for 4 cuts of its faces together."]}}